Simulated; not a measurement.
{"formula": "MgAl2O4", "space_group": "Pnma", "property": "point defect", "of": {"defect": "interstitial O"}, "method": {"name": "HSE06 supercell at one k-point, with the atoms held where r²SCAN left them after a search in PBEsol, and corrected for its size", "program": "VASP 6.6.1, with our DFT code for the band gap and the permittivities, and pydefect 0.10.1 for the correction", "known_error": "This sort of defect wasn't checked systematically, but donors' levels deeper than 0.1 eV were 0.3 eV from measured ones on average, and anion vacancies' 0.5 eV."}, "notes": ["Charges from +2 to −2 were calculated, in a supercell of 112 atoms whose images lie 10.3 Å apart. There, at one mean-value k-point, away from Γ, VASP relaxed 16 defect structures with PBEsol, and then, with r²SCAN, the best at each charge that the defect held. A relaxation stops, often at its first step in the second functional, once it is predicted to gain under 4 meV more in the first or 8 meV in the second, and that gain is counted. One that runs out of steps may have up to 50 meV left. The size correction (after Kumagai and Oba) uses a static permittivity of 12 to 20 by axis.", "Only its likeliest places were calculated, so a lower one may have been missed. Only the nearest neighbours are listed, so longer bonds may be left out.", "The remaining notes are on the crystal's structure and ground state.", "The measured crystal that matches it was made under high pressure, and may be only metastable at normal pressure.", "A real form can lie above another if it is made at high pressure or temperature. DFT can also misrank two forms, as r²SCAN puts rutile above anatase, and hcp Co above bcc.", "The gap in r²SCAN is typically 20 to 30% too narrow, by our tests."], "caution": "Some of these results are doubtful; see the notes after them.", "structure": {"cell": {"a": 8.661, "b": 2.784, "c": 9.932}, "sites": [["Mg", "4c", 0.2451, 0.25, 0.1524], ["Al", "4c", 0.0585, 0.25, 0.3834], ["Al", "4c", 0.0868, 0.25, 0.8967], ["O", "4c", 0.0883, 0.25, 0.5706], ["O", "4c", 0.2992, 0.25, 0.8315], ["O", "4c", 0.3799, 0.25, 0.5292], ["O", "4c", 0.4638, 0.25, 0.2838]], "relaxed_in": "r²SCAN", "starting_structure": "a measured one from the Crystallography Open Database"}, "values": {"host_band_gap_eV": 7.13, "stable_charges": [2, 0, -2], "transition_levels": [{"charges": "+2/0", "above_valence_band_eV": 0.33, "below_conduction_band_eV": 6.8}, {"charges": "0/-2", "above_valence_band_eV": 4.07, "below_conduction_band_eV": 3.07}]}, "ground_state": {"method": "r²SCAN", "program": "our DFT code", "energy_above_hull_meV_per_atom": 90, "magnetic_order": "none"}, "notes_on_the_results": {"notes": ["VASP then ran HSE06 on five of the defect's structures and on the perfect cell, with the atoms held. Those are the states that were stable in r²SCAN or might become so, and the hybrid hasn't tested any other charge. The valence-band top is the perfect cell's highest level, moved by r²SCAN's step from its k-point to the true top, and the gap of 7.1 eV is HSE06's by our DFT code.", "As the Fermi level rises through the gap, the defect's charge goes from +2 to 0, then −2. (+2/0) lies 0.33 eV above the valence-band top and 6.80 eV below the conduction-band bottom. It takes more than one electron at once (negative U), and there the charge +1 lies 0.24 eV higher. (0/−2) lies 4.07 eV above the valence-band top and 3.07 eV below the conduction-band bottom. It takes more than one electron at once (negative U), and there the charge −1 lies 0.22 eV higher.", "Counting from the valence-band top, the study from r²SCAN's energies, in the same gap, has (+2/+1) at 0.25 eV; (+1/0) at 0.45 eV; (0/−2) at 4.12 eV.", "At a charge of −2, it has 2 Mg at 1.94 Å, 3 Al at 1.99 to 2.05 Å and 4 O at 2.13 to 2.30 Å, and one O atom has moved 1.0 Å away from it. At a charge of 0, it has 1 O at 1.44 Å. At a charge of +2, it has 2 O at 1.40 to 1.43 Å.", "At a charge of +1, HSE06 leaves a force of 1.7 eV/Å, net of any in the perfect cell, on an atom of a localised state that misses being stable by 0.24 eV, so that state might gain up to some tenths of an eV by relaxing.", "In the study in r²SCAN, the last hole at a charge of +2 is bound hardly more deeply, if at all, than one that traps itself in the perfect crystal, which gains 1.00 eV with its self-interaction avoided. So it may belong or pass to the host, and that charge may not be stable. HSE06 often makes so wide a gap too narrow, by a few tenths of an eV or, in the widest, by over 2 eV, so levels may lie further from one edge or both than is given, and one just inside the true gap may be missed.", "The remaining notes are on the crystal's structure and ground state.", "The crystal lies 90 meV per atom above another structure of this formula, a measured one (COD 9005807) in space group Fd-3m."]}, "run_times": {"this_property": ["Our DFT code, r²SCAN single point (28 atoms, 40 k-points): 9 s on 4 vCPUs (AMD EPYC).", "Our DFT code, HSE06 single point (28 atoms, 24 k-points): 32 s on 16 vCPUs (AMD EPYC).", "Our DFT code, r²SCAN single point with band energies (28 atoms, 108 k-points, bands at 4 k-points): 39 s on 4 vCPUs (Intel Xeon).", "Our DFT code, r²SCAN DFPT Γ-point phonons, permittivity and Born charges with their ground state (28 atoms, 40 k-points, further k-points of its own for the field's response): 45 s on 16 vCPUs (AMD EPYC).", "pydefect, finite-size charge corrections, 20 runs: 2 s each on 4 vCPUs, summing to 40 s.", "Its runs, timed or not, include those on the perfect crystal, and the semilocal search for the defect's structures."]}}